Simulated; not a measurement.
{"formula": "RbSrPdF6", "space_group": "Imma", "property": "band gap", "method": {"name": "HSE06, without phonons or spin–orbit coupling", "program": "dft", "known_error": "In our one test on a magnet of a 4d or 5d metal HSE06's gap was about 2 eV wider than the measured one, and in 44 magnetic insulators of 3d metals it missed by 0.7 eV on average."}, "notes": ["HSE06's band edges were sought on its k-mesh, at points where the ground state's bands lie at or near their edges, and where its own levels pointed to a narrower gap. So a place that symmetry doesn't fix is usually taken from those bands, and is only rough.", "Excitations within a partly filled d shell can absorb light far below this gap.", "Coordinates of k are in the reciprocal axes of the conventional cell.", "The remaining notes are on the crystal's structure and ground state.", "r²SCAN can choose the wrong magnetic order, or give one to a crystal that really has none."], "values": {"band_gap_eV": 3.32, "gap_type": "indirect, but nearly direct", "valence_top_at": "zone-boundary point k = (0.5, 0.5, 0)", "conduction_bottom_at": "near k = (0.5, 0.5, 0.49)", "least_direct_gap_eV": 3.33, "least_direct_gap_at": "near k = (0.5, 0.5, 0.49)", "sizes_of_the_largest_moments_within_atomic_spheres_μB": {"Pd": 0.62}}, "structure": {"cell": {"a": 7.824, "b": 7.9, "c": 10.153}, "sites": [["Rb", "4e", 0, 0.25, 0.657], ["Sr", "4c", 0.25, 0.25, 0.25], ["Pd", "4a", 0, 0, 0], ["F", "4e", 0, 0.25, 0.0843], ["F", "4e", 0, 0.25, 0.3807], ["F", "16j", 0.1764, 0.0351, 0.8661]], "relaxed_in": "r²SCAN", "starting_structure": "a calculated one from the Alexandria database"}, "ground_state": {"method": "r²SCAN", "program": "dft", "energy_above_hull_meV_per_atom": 46, "band_gap_eV": 1.55, "magnetic_order": "antiferromagnetic"}, "run_times": {"this_property": ["HSE06 single point with band energies (18 atoms, 3×3×3 k-mesh, bands at 6 k-points, spin-polarised): 62 s on 16 vCPUs (Intel Xeon)."]}}